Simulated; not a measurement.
{"formula": "RbCuBr2F", "space_group": "P2_1/m", "property": "band gap", "method": {"name": "HSE06, without phonons or spin–orbit coupling", "program": "dft", "known_error": "In our tests on 44 magnetic insulators of 3d metals, HSE06 missed the measured gap, mostly an edge of absorption, by 0.7 eV on average, and was usually too wide."}, "notes": ["Whether the gap is direct is judged in the zone of the magnetic cell, which is twice as large as the crystal's primitive cell and folds its bands.", "The remaining notes are on the crystal's structure and ground state.", "r²SCAN+rVV10 can choose the wrong magnetic order, or give one to a crystal that really has none."], "caution": "The crystal's structure or ground state is in some doubt; see the notes after the results.", "structure": {"cell": {"a": 7.25, "b": 4.322, "c": 8.167, "beta": 106.84}, "sites": [["Rb", "2e", 0.1056, 0.25, 0.3159], ["Cu", "2e", 0.3804, 0.25, 0.7826], ["Br", "2e", 0.6013, 0.25, 0.3714], ["Br", "2e", 0.7025, 0.25, 0.9506], ["F", "2e", 0.1172, 0.25, 0.6868]], "relaxed_in": "r²SCAN+rVV10", "starting_structure": "a calculated one from the Alexandria database"}, "values": {"band_gap_eV": 2.27, "gap_type": "direct", "least_direct_gap_eV": 2.27, "sizes_of_the_largest_moments_within_atomic_spheres_μB": {"Cu": 0.67, "Br": 0.11}}, "ground_state": {"method": "r²SCAN+rVV10", "program": "dft", "energy_above_hull_meV_per_atom": 52, "band_gap_eV": 0.67, "magnetic_order": "antiferromagnetic"}, "notes_on_the_results": {"notes": ["The remaining notes are on the crystal's structure and ground state.", "The crystal's relaxation moved far from the starting structure."]}, "run_times": {"this_property": ["HSE06 single point with band energies (20 atoms, 18 k-points, bands at 10 k-points, spin-polarised): 44 s on 16 vCPUs (AMD EPYC)."]}}